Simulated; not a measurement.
{"formula": "TeO2", "space_group": "P4_12_12", "property": "the gap and the moments in a hybrid functional", "method": {"name": "a hybrid functional, starting from the crystal as relaxed in r²SCAN", "program": "dft", "settings": {"hybrid": "r2SCANh"}, "run_in": "r²SCANh", "as_run": ["The DFT code calculated the crystal as relaxed in r²SCAN, with no atom moved, in r²SCANh, which has 10% exact exchange at every range, with the rest of exchange and correlation from r²SCAN."], "in_general": "Bands and any moments are made self-consistent in the hybrid from the ground state's magnetic order, with atoms held and without spin–orbit coupling. The less a crystal screens, the more exact exchange it needs. In our tests against 125 nonmagnetic solids' measured gaps, HSE06 was mostly nearer where PBE0 gave under 5 eV, which averaged 0.5 too wide. PBE0 was nearer above. Beyond 6.5 eV both fell short. The DFT code gives the levels and the moments, and our own scripts find the band edges among them."}, "notes": ["The DFT code calculated the crystal as relaxed in r²SCAN, with no atom moved, in r²SCANh, which has 10% exact exchange at every range, with the rest of exchange and correlation from r²SCAN."], "values": {"band_gap_by_r²SCANh_in_eV": 4.11}, "structure": {"cell": {"a": 4.845, "c": 7.7}, "sites": [["Te", "4a", 0.0299, 0.0299, 0], ["O", "8b", 0.1392, 0.2618, 0.1841]], "relaxed_in": "r²SCAN", "starting_structure": "a measured one from the Crystallography Open Database"}, "notes_on_the_results": {"notes": ["Band gap (r²SCANh): 4.11 eV, indirect, from a point near k = (0.33, 0, 0) to a point near k = (0.25, 0.25, 0). The least direct gap is 4.17 eV, at a point near k = (0.24, 0.24, 0). r²SCAN's own gap is 3.43 eV, and its least direct gap is 3.50 eV. Here k is in the reciprocal axes of the conventional cell."]}, "run_times": {"this_calculation": ["r²SCANh single point with band energies (12 atoms, 32 k-points, bands at 2 k-points): 15 s on 16 vCPUs (AMD EPYC)."]}}